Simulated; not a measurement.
{"material": "amorphous SrTiO₃", "defect": "O vacancy", "method": "These results are calculated by density functional theory, in the hybrid HSE06 unless a key names another functional. The film is modelled by 6 periodic cells, with no surface, which were chosen from 8 for a low energy and a wide gap. First the learned potential PET-MAD-S 1.6 quenched them from the melt at about 60 K/ps, with springs to keep hot anions from pairing. r²SCAN then aged each by keeping whichever of over 100 local disturbances lowered it, and r²SCAN+rVV10 relaxed it to zero stress. Plain r²SCAN then relaxed its atoms once more. Each site is a random O atom of a cell. The film only relaxes about the defect, and isn't melted or annealed with it. The search can move the defect by a bond or more, and to another place at each charge. Our plane-wave PAW DFT code relaxed each charge at fixed volume and spin, first in r²SCAN (500 eV) from distorted starts and from the neighbouring charges' structures, and then in HSE06 (450 eV) from the best of those, at Γ. Spin–orbit coupling and zero-point motion are left out. Charged cells have Kumagai and Oba's correction, and vertical levels that of Gake et al., both in our own code, with the film's dielectric constants from perturbation theory in r²SCAN, at Γ in one to three of its cells.", "known_error": "In our tests, mostly on vacancies, H and main-group guests in oxides and nitrides, a site's thermodynamic level in HSE06 moved by 0.05 eV in VASP at the same structures (root mean square), by 0.2 in a cell four times as large, and by 0.2 with 60% more starts, which moved a mean of six sites by 0.1. Most hardly moved, and a few by 1 eV or more. Those starts moved HSE06's vertical levels by 0.4 eV, and formation energies in both HSE06 and r²SCAN by 0.2, apart from two sites in Si₃N₄. Where we compared them, HSE06's gaps of such cells lay from about 1.5 eV under measured ones (SiO₂ and AlN) to about 1 over (Nb₂O₅), so whether a level near an edge is in a real film's gap isn't settled.", "check_against_measurements": "In HSE06, eleven vertical levels in amorphous oxides were 0.9 eV from measured absorption, photoemission and detrapping energies (root mean square), which misses our bar of 0.6, though an absorption also has the attraction that these leave out. The error in a change was 1.2 eV, against 2.1 for predicting none. HSE06's thermodynamic levels in two silicate glasses failed against redox potentials in melts: under 80% of pairs were in order, and changes were worse than predicting none. A melt compensates each charge and these cells don't, and the errors follow the defect's charge, by about 1 eV for each unit.", "definitions": "A level is the Fermi level at which two relaxed charges are equal in energy, whatever barrier lies between them. A vertical level keeps the atoms of its first charge, and has no attraction between electron and hole. Each method's edges are its own highest filled and lowest empty levels of the same cell with nothing added. They can be tail states, and they and the film's own traps can lie on the miscoordinated atoms that a fast quench leaves. U is the level at which a charge gains an electron less that at which it loses one. It is given only at sites where every carrier is on or beside the defect, so its mean needn't be the difference of the mean levels. A carrier counts as spread if under about half of it lies in a sphere of 15 atoms' volume. So small a cell can't hold a shallow, hydrogen-like state. A state with no unpaired electron is spin-restricted. Each method has its own state of each charge, which is the lowest that it found, except that one with a spread carrier has to be 0.7 eV lower to count, and one with a carrier trapped elsewhere 0.5 eV. Charges that weren't tried can be lower, as the film itself can trap further carriers. A bond is any contact within 0.45 Å of the covalent radii's sum that no third atom bridges at over 80°. Formation energies have the Fermi level at the method's own valence edge, and exchange atoms with O₂ molecules. They leave out what the glass itself gained, where undoing the defect shows a gain. That as first relaxed is of the vacancy where it was made, with no search. An atom's spin or share is that in its Voronoi cell.", "charges_tried": ["+2", "+1", "0", "−1", "−2"], "site": "4 of 6", "place_angstrom": [2.23, 0.94, 8.79], "bonds_of_the_O_that_was_there_in_r2scan": "Ti at 1.91, Ti at 1.97, Ti at 2.11, Sr at 2.90 Å", "the_host_cells_atoms_by_number_of_bonds_in_r2scan": {"O": {"2": 1, "3": 5, "4": 33, "5": 22, "6": 2}, "Sr": {"6": 5, "7": 6, "8": 7, "9": 2, "11": 1}, "Ti": {"5": 8, "6": 13}}, "structure_before_relaxing_made_from_the_r2scan_host": {"lattice_angstrom": [[11.623, 0.086, 0.203], [0.08, 11.155, -0.234], [0.199, -0.234, 11.164]], "positions_angstrom": {"O1": [11.11, 8.14, 3.81], "O2": [3.4, 0.65, 3.55], "O3": [3.21, 3.46, 8.65], "O4": [3.97, 2.57, 1.75], "O5": [3.68, 6.94, 3.27], "O6": [11.49, 10.85, 5.06], "O7": [1.55, 6.43, 5.13], "O8": [6.95, 2.61, 6.33], "O9": [7.47, 6.14, 0.04], "O10": [7.49, 2.05, 10.64], "O11": [10.13, 10.28, 2.56], "O12": [7.24, 10.14, 2.81], "O13": [3.81, 10.5, 0.5], "O14": [6.5, 9.75, 10.36], "O15": [1.1, 6.54, 2.18], "O16": [7.29, 4.49, 8.95], "O17": [10.37, 5.46, 4.07], "O18": [10.84, 2.61, 5.48], "O19": [9.62, 5.87, 9.47], "O20": [6.92, 5.01, 4.86], "O21": [10.44, 7.16, 7.26], "O22": [8.85, 0.82, 4.83], "O23": [1.67, 3.46, 6.58], "O24": [8.97, 4.5, 6.59], "O25": [1.11, 10.82, 2.01], "O26": [4.11, 9.79, 8.97], "O27": [4.5, 1.27, 10.24], "O28": [3.69, 7.41, 7.59], "O29": [6.47, 0.23, 7.85], "O30": [5.44, 8.29, 1.17], "O31": [1.37, 2.44, 2.83], "O32": [5.07, 9.1, 5.41], "O33": [5.28, 3.84, 10.75], "O34": [1.53, -1.08, 10.09], "O35": [9.07, 6.86, 1.97], "O36": [2.56, 4.17, 11.43], "O37": [6.06, 7.23, 9.67], "O38": [6.73, 4.07, 1.74], "O39": [2.04, 1.56, 0.28], "O40": [11.88, 12.34, 7.32], "O41": [1.95, 9.81, 7.21], "O42": [1.0, 7.49, 8.68], "O43": [10.41, 7.88, -0.2], "O44": [7.34, 1.69, 2.69], "O45": [6.11, 0.27, 5.12], "O46": [1.86, 9.1, 3.93], "O47": [3.98, 2.0, 6.27], "O48": [5.12, 4.59, 7.12], "O49": [0.36, 3.55, 9.21], "O50": [10.92, 9.75, 8.68], "O51": [8.57, 8.22, 9.12], "O52": [8.54, 11.24, 0.61], "O53": [9.89, 2.08, 2.1], "O54": [6.88, 7.75, 4.09], "O55": [3.34, 7.62, 10.31], "O56": [10.95, 5.43, 1.13], "O57": [10.36, 1.29, 10.52], "O58": [9.04, 1.12, 7.44], "O59": [7.16, 6.52, 7.28], "O60": [9.22, 3.81, 11.27], "O61": [7.91, 9.56, 5.97], "O62": [3.8, 4.24, 4.76], "Sr63": [2.61, 4.55, 2.73], "Sr64": [7.93, 8.8, 0.78], "Sr65": [4.36, 5.59, 9.25], "Sr66": [5.87, 0.79, 0.88], "Sr67": [6.24, 6.29, 2.4], "Sr68": [6.28, 8.84, 7.84], "Sr69": [0.44, 8.44, 6.09], "Sr70": [8.75, 7.08, 5.44], "Sr71": [4.78, 6.62, 5.5], "Sr72": [5.73, 2.47, 8.61], "Sr73": [0.3, 2.85, 11.68], "Sr74": [4.07, -0.26, 6.91], "Sr75": [9.58, 3.28, 8.81], "Sr76": [4.07, 9.48, 2.87], "Sr77": [11.09, 10.5, 0.31], "Sr78": [11.42, 5.0, 6.3], "Sr79": [5.34, 2.36, 4.06], "Sr80": [8.9, 3.42, 4.0], "Sr81": [13.21, 1.59, 5.3], "Sr82": [8.6, 10.82, 9.1], "Sr83": [1.09, 6.52, -0.32], "Ti84": [5.09, 8.64, 10.75], "Ti85": [7.66, 6.33, 9.13], "Ti86": [6.98, 4.16, 0.04], "Ti87": [10.41, 7.78, 8.99], "Ti88": [8.44, 0.3, 2.99], "Ti89": [7.17, 4.59, 6.58], "Ti90": [0.86, 10.81, 8.22], "Ti91": [10.32, 1.08, 6.12], "Ti92": [1.6, 2.68, 8.3], "Ti93": [11.67, 9.97, 3.46], "Ti94": [2.65, 8.35, 8.69], "Ti95": [6.72, 9.48, 4.64], "Ti96": [7.35, 0.8, 6.34], "Ti97": [3.55, 3.05, 0.04], "Ti98": [3.61, 3.7, 6.47], "Ti99": [8.92, 1.93, 0.59], "Ti100": [10.75, 6.55, 2.76], "Ti101": [1.93, 7.31, 3.64], "Ti102": [9.43, 5.97, 0.23], "Ti103": [2.33, 1.12, 2.14], "Ti104": [3.28, 11.07, 10.12]}}, "gap_in_hse06_ev": 4.8, "gap_in_r2scan_ev": 3.43, "levels": [{"charges": "+2/+1", "above_valence_edge_in_hse06_ev": 3.62, "below_conduction_edge_in_hse06_ev": 1.18, "above_valence_edge_in_r2scan_ev": 3.03}, {"charges": "+1/0", "above_valence_edge_in_hse06_ev": 4.08, "below_conduction_edge_in_hse06_ev": 0.72, "above_valence_edge_in_r2scan_ev": 3.1}, {"charges": "0/−1", "above_valence_edge_in_hse06_ev": 4.34, "below_conduction_edge_in_hse06_ev": 0.46, "above_valence_edge_in_r2scan_ev": 3.61}, {"charges": "−1/−2", "above_valence_edge_in_hse06_ev": 3.97, "below_conduction_edge_in_hse06_ev": 0.83, "above_valence_edge_in_r2scan_ev": 3.44, "notes_on_hse06": ["Here a carrier lies mainly on the film's atoms beyond the defect's first neighbours at charge −2, in a trap that the film has anyway or that the defect made, or the defect has moved."]}, {"charges": "0/−2", "above_valence_edge_in_hse06_ev": 4.15, "below_conduction_edge_in_hse06_ev": 0.64, "above_valence_edge_in_r2scan_ev": 3.53, "notes_on_hse06": ["Here a carrier lies mainly on the film's atoms beyond the defect's first neighbours at charge −2, in a trap that the film has anyway or that the defect made, or the defect has moved."]}], "vertical_levels": [{"from_charge": "+1", "to_charge": "+2", "above_valence_edge_in_hse06_ev": 2.09, "below_conduction_edge_in_hse06_ev": 2.7}, {"from_charge": "0", "to_charge": "+1", "above_valence_edge_in_hse06_ev": 2.81, "below_conduction_edge_in_hse06_ev": 1.99}, {"from_charge": "−1", "to_charge": "0", "above_valence_edge_in_hse06_ev": 3.25, "below_conduction_edge_in_hse06_ev": 1.54}], "u_by_charge_in_hse06_ev": {"+1": 0.46, "0": 0.26}, "neutral_formation_energy_as_first_relaxed_in_hse06_ev": 5.15, "neutral_formation_energy_as_first_relaxed_in_r2scan_ev": 5.4, "states_in_hse06": [{"charge": "+2", "unpaired_electrons": 0, "lowest_of_the_charges_tried_at_fermi_levels": "below 3.62 eV", "formation_energy_in_hse06_ev": -2.57, "formation_energy_in_r2scan_ev": -0.73, "correction_included_in_hse06_ev": 0.28, "unpaired_electrons_tried_in_either_method": [0], "starts": {"HSE06": 2, "r²SCAN": 8}, "largest_force_ev_per_angstrom": 0.019, "relaxed_positions_of_atoms_that_moved_over_0.15_angstrom": {"O3": [3.19, 3.16, 9.06], "O11": [10.18, 10.42, 2.68], "O18": [10.93, 2.56, 5.65], "O22": [8.76, 0.99, 4.73], "O23": [1.78, 3.75, 6.73], "O34": [1.5, -0.83, 10.11], "O40": [12.63, 12.49, 7.9], "O49": [0.33, 3.83, 9.25], "O58": [9.17, 1.0, 7.37], "Sr77": [11.11, 10.72, 0.47], "Sr80": [8.82, 3.51, 3.86], "Ti90": [0.77, 10.67, 8.32], "Ti91": [10.16, 1.02, 5.86], "Ti92": [1.55, 2.95, 8.38], "Ti104": [3.37, 10.98, 10.31]}}, {"charge": "+1", "unpaired_electrons": 1, "carriers": "on or beside the defect", "lowest_of_the_charges_tried_at_fermi_levels": "above 3.62 eV and below 4.08 eV", "formation_energy_in_hse06_ev": 1.05, "formation_energy_in_r2scan_ev": 2.3, "correction_included_in_hse06_ev": 0.03, "atoms_with_most_spin": [{"atom": "Ti90", "spin": 0.84, "from_where_the_vacancy_was_made_angstrom": 2.1, "bonds": "O at 1.91, O at 1.91, O at 1.92, O at 1.93 Å"}], "unpaired_electrons_tried_in_either_method": [1], "starts": {"HSE06": 1, "r²SCAN": 19}, "largest_force_ev_per_angstrom": 0.026, "relaxed_positions_of_atoms_that_moved_over_0.15_angstrom": {"O1": [11.18, 8.16, 3.68], "O3": [3.16, 3.12, 8.97], "O4": [3.92, 2.46, 1.61], "O11": [10.18, 10.39, 2.64], "O22": [8.79, 0.96, 4.73], "O23": [1.79, 3.75, 6.65], "O27": [4.42, 1.12, 10.16], "O38": [6.57, 4.09, 1.69], "O40": [12.63, 12.49, 7.71], "O41": [2.1, 9.81, 7.37], "O49": [0.27, 3.78, 9.13], "O50": [10.77, 9.71, 8.9], "O58": [9.2, 0.96, 7.39], "O62": [3.91, 4.19, 4.63], "Sr63": [2.8, 4.6, 2.57], "Sr67": [6.42, 6.32, 2.44], "Sr69": [0.59, 8.47, 6.18], "Sr77": [11.15, 10.74, 0.41], "Ti84": [5.14, 8.5, 10.76], "Ti90": [0.7, 10.7, 8.32], "Ti91": [10.19, 1.02, 5.87], "Ti92": [1.52, 2.91, 8.28], "Ti97": [3.44, 3.0, -0.15], "Ti98": [3.66, 3.73, 6.3], "Ti104": [3.33, 10.9, 10.3]}}, {"charge": "0", "unpaired_electrons": 0, "carriers": "on or beside the defect", "lowest_of_the_charges_tried_at_fermi_levels": "above 4.08 eV and below 4.15 eV", "formation_energy_in_hse06_ev": 5.13, "formation_energy_in_r2scan_ev": 5.4, "other_minima": [{"uncorrected_energy_over_this_in_hse06_ev": -0.16, "unpaired_electrons": 2, "carriers": "some trapped elsewhere in the film"}, {"uncorrected_energy_over_this_in_hse06_ev": 0.14, "unpaired_electrons": 2}], "unpaired_electrons_tried_in_either_method": [0, 2], "starts": {"HSE06": 5, "r²SCAN": 18}, "largest_force_ev_per_angstrom": 0.045, "relaxed_positions_of_atoms_that_moved_over_0.15_angstrom": {"O3": [3.11, 3.08, 8.91], "O4": [3.87, 2.47, 1.51], "O9": [7.28, 6.02, 0.08], "O15": [1.07, 6.39, 2.25], "O19": [9.52, 5.88, 9.67], "O27": [4.44, 1.15, 10.15], "O31": [1.45, 2.56, 2.75], "O32": [5.04, 9.13, 5.24], "O33": [5.14, 3.79, 10.63], "O36": [2.47, 4.19, 11.29], "O38": [6.31, 4.08, 1.78], "O39": [1.94, 1.52, 0.16], "O40": [12.06, 12.41, 7.26], "O41": [2.06, 9.94, 7.19], "O43": [10.53, 8.27, -0.27], "O49": [0.23, 3.48, 9.13], "O54": [6.96, 7.73, 4.22], "O57": [10.19, 1.38, 10.55], "O60": [9.03, 3.75, 11.5], "Sr63": [2.88, 4.58, 2.49], "Sr67": [6.39, 6.36, 2.46], "Sr70": [8.79, 7.11, 5.58], "Sr77": [11.16, 10.69, 0.32], "Sr83": [0.99, 6.71, -0.31], "Ti86": [6.71, 4.12, 0.11], "Ti87": [10.37, 8.0, 9.04], "Ti92": [1.44, 2.57, 8.28], "Ti97": [3.34, 3.01, -0.27], "Ti99": [8.82, 1.95, 0.7], "Ti102": [9.24, 5.78, 0.32], "Ti103": [2.42, 1.26, 2.06]}}, {"charge": "−1", "unpaired_electrons": 1, "carriers": "on or beside the defect", "formation_energy_in_hse06_ev": 9.47, "formation_energy_in_r2scan_ev": 9.01, "correction_included_in_hse06_ev": 0.15, "atoms_with_most_spin": [{"atom": "Ti104", "spin": 0.83, "from_where_the_vacancy_was_made_angstrom": 2.0, "bonds": "O at 1.90, O at 1.91, O at 2.05, O at 2.05, O at 2.07 Å"}, {"atom": "Ti90", "spin": -0.15, "from_where_the_vacancy_was_made_angstrom": 2.0, "bonds": "O at 1.79, O at 1.90, O at 1.93, O at 2.04 Å"}, {"atom": "Ti92", "spin": 0.11, "from_where_the_vacancy_was_made_angstrom": 1.9, "bonds": "O at 1.74, O at 1.85, O at 1.94, O at 2.06 Å"}], "other_minima": [{"uncorrected_energy_over_this_in_hse06_ev": -0.45, "unpaired_electrons": 1, "carriers": "some trapped elsewhere in the film"}, {"uncorrected_energy_over_this_in_hse06_ev": -0.45, "unpaired_electrons": 3, "carriers": "some away from the defect"}, {"uncorrected_energy_over_this_in_hse06_ev": -0.34, "unpaired_electrons": 3, "carriers": "some trapped elsewhere in the film"}, {"uncorrected_energy_over_this_in_hse06_ev": -0.28, "unpaired_electrons": 1, "carriers": "some trapped elsewhere in the film"}], "unpaired_electrons_tried_in_either_method": [1, 3], "starts": {"HSE06": 5, "r²SCAN": 20}, "largest_force_ev_per_angstrom": 0.022, "relaxed_positions_of_atoms_that_moved_over_0.15_angstrom": {"O3": [3.18, 3.16, 8.85], "O26": [4.16, 9.64, 8.95], "O40": [12.08, 12.4, 7.33], "Sr63": [2.78, 4.56, 2.61], "Ti84": [4.99, 8.76, 10.79], "Ti97": [3.48, 3.04, -0.14]}}, {"charge": "−2", "unpaired_electrons": 4, "carriers": "some trapped elsewhere in the film", "lowest_of_the_charges_tried_at_fermi_levels": "above 4.15 eV", "formation_energy_in_hse06_ev": 13.44, "formation_energy_in_r2scan_ev": 12.46, "correction_included_in_hse06_ev": 0.41, "atoms_with_most_spin": [{"atom": "Ti90", "spin": 1.06, "from_where_the_vacancy_was_made_angstrom": 2.1, "bonds": "O at 1.90, O at 1.95, O at 1.96, O at 1.99 Å"}, {"atom": "Ti88", "spin": 0.83, "from_where_the_vacancy_was_made_angstrom": 7.2, "bonds": "O at 1.89, O at 1.99, O at 2.04, O at 2.11, O at 2.14, O at 2.34 Å"}, {"atom": "Ti102", "spin": 0.82, "from_where_the_vacancy_was_made_angstrom": 6.8, "bonds": "O at 1.92, O at 1.96, O at 2.07, O at 2.09, O at 2.10, O at 2.21 Å"}, {"atom": "Ti92", "spin": 0.5, "from_where_the_vacancy_was_made_angstrom": 2.0, "bonds": "O at 1.75, O at 1.85, O at 1.92, O at 1.98 Å"}], "other_minima": [{"uncorrected_energy_over_this_in_hse06_ev": 0.0, "unpaired_electrons": 2}, {"uncorrected_energy_over_this_in_hse06_ev": 0.51, "unpaired_electrons": 4}, {"uncorrected_energy_over_this_in_hse06_ev": 0.56, "unpaired_electrons": 4, "carriers": "on or beside the defect"}, {"uncorrected_energy_over_this_in_hse06_ev": 0.7, "unpaired_electrons": 0}], "unpaired_electrons_tried_in_either_method": [0, 2, 4], "starts": {"HSE06": 5, "r²SCAN": 23}, "largest_force_ev_per_angstrom": 0.025, "relaxed_positions_of_atoms_that_moved_over_0.15_angstrom": {"O3": [3.11, 3.09, 8.9], "O4": [3.9, 2.47, 1.49], "O9": [7.29, 6.04, 0.0], "O19": [9.45, 5.83, 9.43], "O23": [1.75, 3.6, 6.59], "O25": [1.12, 10.94, 2.13], "O27": [4.39, 1.12, 10.13], "O31": [1.49, 2.63, 2.75], "O32": [5.04, 9.19, 5.23], "O33": [5.14, 3.77, 10.59], "O36": [2.49, 4.19, 11.28], "O38": [6.22, 4.16, 1.74], "O39": [1.91, 1.51, 0.17], "O40": [12.18, 12.43, 7.33], "O41": [2.07, 9.82, 7.33], "O44": [7.45, 1.81, 2.48], "O48": [4.98, 4.55, 7.1], "O49": [0.22, 3.6, 9.11], "O53": [10.01, 1.99, 2.08], "O54": [6.92, 7.74, 4.29], "O57": [10.22, 1.42, 10.52], "O60": [8.99, 3.74, 11.53], "O61": [7.92, 9.74, 5.92], "O62": [3.86, 4.15, 4.61], "Sr63": [2.98, 4.66, 2.44], "Sr65": [4.17, 5.57, 9.19], "Sr67": [6.53, 6.37, 2.46], "Sr75": [9.45, 3.26, 8.9], "Sr77": [11.18, 10.91, 0.41], "Sr79": [5.46, 2.35, 3.95], "Sr83": [1.03, 6.72, -0.26], "Ti84": [5.12, 8.48, 10.75], "Ti86": [6.77, 4.15, 0.1], "Ti87": [10.26, 7.83, 9.01], "Ti88": [8.55, 0.34, 2.88], "Ti90": [0.68, 10.82, 8.27], "Ti92": [1.43, 2.68, 8.25], "Ti97": [3.37, 3.01, -0.29], "Ti98": [3.61, 3.67, 6.28], "Ti99": [8.81, 2.02, 0.69], "Ti103": [2.44, 1.31, 2.08], "Ti104": [3.28, 10.9, 10.24]}}]}